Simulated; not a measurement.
{"formula": "Cs2PaF7", "space_group": "C2/c", "property": "refractive index and optical absorption", "method": {"name": "r²SCAN by independent particles, moved to HSE06's gap, without excitons, local fields, phonons or spin–orbit coupling", "program": "dft", "known_error": "In our tests on 54 crystals with direct gaps over 1.2 eV, it missed the refractive index measured below the gap by 3% on average, while Abbe numbers were about a quarter too high, and absorption near the edge was often only half the measured."}, "notes": ["If p, d or f levels of Pa form a band edge, spin–orbit coupling mixes them, which can brighten a weak or forbidden transition, though not one that parity forbids, and can shrink the spread between polarisations. r²SCAN misplaces the f levels of Pa, so the transitions from or to them are unreliable.", "The onsets share the error of HSE06's gap. In our three tests on gaps that end in an empty f level, HSE06 without spin–orbit coupling lay 0 to 1.1 eV above the measured optical gap.", "The remaining notes are on the crystal's structure and ground state.", "Few compounds of Pa have been made, so a missing competing phase is likelier than usual.", "Where empty 5f levels set the gap, that in r²SCAN can be far narrower than a hybrid functional's, and we haven't tested it against measurement.", "With spin–orbit coupling a gap in r²SCAN is usually too narrow, so it needn't be nearer the real one than the gap without."], "caution": "Some of these results are doubtful; see the notes after them.", "structure": {"cell": {"a": 14.459, "b": 7.305, "c": 8.3, "beta": 122.63}, "sites": [["Cs", "8f", 0.1703, 0.0122, 0.1197], ["Pa", "4e", 0, 0.4693, 0.25], ["F", "4e", 0, 0.1653, 0.25], ["F", "8f", 0.0688, 0.3778, 0.0752], ["F", "8f", 0.1052, 0.3002, 0.7882], ["F", "8f", 0.1626, 0.38, 0.4725]], "relaxed_in": "r²SCAN", "starting_structure": "a measured one from the Crystallography Open Database"}, "values": {"refractive_index_at_long_wavelengths": 1.58, "electronic_permittivity": 2.5, "refractive_index_at_589_nm": 1.6, "refractive_index_at_589_nm_by_polarisation": {"at 9° from c": 1.57, "along b": 1.6, "nearly perpendicular to the bc plane": 1.61}, "birefringence_at_long_wavelengths": 0.032, "birefringence_at_589_nm": 0.034, "abbe_number": 59, "onset_of_direct_absorption_at_1_per_μm_eV": 6.42, "onset_above_band_gap_eV": 0.14, "onset_of_direct_absorption_at_10_per_μm_eV": 6.61, "direct_absorption_at_589_nm_per_μm": 0, "efficiency_of_an_ideal_solar_cell_0.5_μm_thick_by_direct_absorption_percent": 0.0}, "ground_state": {"method": "r²SCAN", "program": "dft", "energy_above_hull_meV_per_atom": 0, "magnetic_order": "none"}, "notes_on_the_results": {"notes": ["Every transition is moved up by 1.67 eV, which makes the least direct gap 6.28 eV, as in HSE06. That is also its band gap.", "The transition across r²SCAN's least direct gap, at Γ, is forbidden or nearly so: its Kane energy 2|p|²/m is under 0.01 eV. No transition at that point up to 3.0 eV higher has a mean Kane energy of 1 eV.", "Some polarisation reaches 1 per μm at 6.39 eV, and at 6.48 eV all of them do, a spread of 0.09 eV. The first polarisation lies along b and the last at 59° from a, 90° apart.", "Up to 13 eV, the mean ε₂, smoothed, has peaks of 2.7 at 7.1 eV and 0.99 at 9.3 eV.", "Spin–orbit coupling, which is left out, narrows the least direct gap by 0.27 eV, and may move the onsets by as much."]}, "run_times": {"this_property": ["HSE06 single point with band energies (20 atoms, 16 k-points, bands at 5 k-points): 1.9 min on 16 vCPUs (AMD EPYC).", "r²SCAN single point with independent-particle optics, 2 runs (20 atoms, 48 k-points): 34 s (1 k-point for the optics, 68 empty bands) and 14 min (97 empty bands) on 4 vCPUs (AMD EPYC).", "Together these used 89 vCPU-minutes."]}}